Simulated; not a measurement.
{"formula": "BaCuSb2", "space_group": "Cmcm", "property": "Bader charges", "method": {"name": "r²SCAN+rVV10, with Bader's analysis of the density", "program": "our DFT code", "known_error": "In our tests on over 100 crystals, our DFT code's and VASP's mean charges of an element differed by 0.01 e in the median, and by about 0.3 e at most, in perchlorates, where our DFT code's match a calculation with all the electrons."}, "notes": ["Sites are numbered by element in the order of the structure's list, and are given only where an element's atoms differ by 0.05 e or more.", "A Bader charge is not an oxidation state: in a salt it's usually smaller, and in an alloy it also counts how the atoms share the space.", "Our own script averages the atoms' charges, and gives any maximum of the density on a bond between two like atoms of a non-metal or metalloid to those atoms.", "Electrons between the atoms, as in an electride, count as an atom's unless the density has a maximum there.", "The values leave out spin–orbit coupling."], "values": {"mean_charges_e": {"Ba": 1.28, "Cu": -0.1, "Sb": -0.59}, "charges_of_unlike_sites_e": {"Sb1": -0.73, "Sb2": -0.45}, "mean_basin_volumes_Å3": {"Ba": 27.3, "Cu": 16.6, "Sb": 32.9}}, "structure": {"cell": {"a": 4.853, "b": 18.17, "c": 4.981}, "sites": [["Ba", "4c", 0, 0.1056, 0.25], ["Cu", "4c", 0, 0.3144, 0.25], ["Sb", "4c", 0, 0.459, 0.25], ["Sb", "4c", 0, 0.7493, 0.25]], "relaxed_in": "r²SCAN+rVV10", "starting_structure": "a calculated one from the Alexandria database"}, "ground_state": {"method": "r²SCAN+rVV10", "program": "our DFT code", "energy_above_hull_meV_per_atom": 12, "magnetic_order": "none"}, "run_times": {"this_property": ["Our DFT code, r²SCAN+rVV10 single point with Bader charges (8 atoms, 400 k-points): 44 s on 4 vCPUs (AMD EPYC)."]}}